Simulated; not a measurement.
{"formula": "RbPbNbSe4", "space_group": "P2_1/m", "property": "relaxed structure and formation energy", "method": {"name": "r²SCAN+rVV10", "program": "dft"}, "notes": ["A learned potential took the relaxation's first steps, and DFT finished it. No distortion of lower symmetry was looked for, except any that an order of spins or orbitals brings, so the crystal may be unstable against one.", "The values with spin–orbit coupling rest on a further run, with no atom moved. All the others leave it out. In our tests on four compounds of Pb, formation energies lay 0.12 eV per atom below measured enthalpies on average without the coupling, and 0.03 below with it.", "The hull is built from a list of measured and predicted phases of these elements, in the same method. Most of those were relaxed by a learned potential and then loosely by DFT, which in a few left the potential's cell as it was.", "In our tests the cohesive energies of 22 transition metals missed by 0.4 eV per atom on average, and a compound carries its elements' errors in proportion.", "Without spin–orbit coupling, which lowers free atoms of Tl, Pb, Bi and Po, the cohesive energy is too high.", "A label such as Se1 counts that element's sites, in the structure's order.", "The formation energy is relative to bcc Rb, fcc Pb, bcc Nb and trigonal Se.", "Our list of phases has no other structure of this formula, so none was compared.", "With spin–orbit coupling a gap in r²SCAN+rVV10 is usually too narrow, so it needn't be nearer the real one than the gap without."], "caution": "Some of these results are doubtful; see the notes after them.", "structure": {"cell": {"a": 7.12, "b": 7.227, "c": 9.163, "beta": 107.52}, "sites": [["Rb", "2e", 0.2358, 0.25, 0.4339], ["Pb", "2e", 0.2528, 0.25, 0.9386], ["Nb", "2e", 0.7071, 0.25, 0.8154], ["Se", "2e", 0.907, 0.25, 0.6454], ["Se", "2e", 0.9131, 0.25, 0.075], ["Se", "4f", 0.4868, 0.5093, 0.7748]], "relaxed_in": "r²SCAN+rVV10", "before_relaxation": {"source": "a calculated one from the Alexandria database", "space_group": "P2_1/m", "cell": {"a": 7.239, "b": 7.393, "c": 9.405, "beta": 106.99}, "sites": [["Rb", "2e", 0.2387, 0.25, 0.4341], ["Pb", "2e", 0.255, 0.25, 0.9363], ["Nb", "2e", 0.7126, 0.25, 0.8202], ["Se", "2e", 0.9119, 0.25, 0.6527], ["Se", "2e", 0.9184, 0.25, 0.0722], ["Se", "4f", 0.4945, 0.5064, 0.7826]]}}, "values": {"formation_energy_eV_per_atom": -0.957, "energy_above_hull_meV_per_atom": 41, "cohesive_energy_eV_per_atom": 4.03, "band_gap_eV": 1.99, "gap_is_direct": false, "least_direct_gap_eV": 2.01, "density_g_per_cm3": 5.18, "volume_Å3_per_atom": 32.11, "magnetic_order": "none", "formation_energy_with_spin_orbit_eV_per_atom": -0.923, "band_gap_with_spin_orbit_eV": 1.84, "least_direct_gap_with_spin_orbit_eV": 1.88, "dimensions_of_bonding": 3, "is_polar": false, "nearest_neighbours_Å": {"Nb–Se": 2.39, "Pb–Se": 3.04, "Rb–Se": 3.4}, "neighbours": {"Rb": "8 Se at 3.40 to 3.76 Å", "Pb": "6 Se at 3.04 to 3.23 Å [distorted PbSe₆ trigonal prism; 2 more Se at 3.79 Å]", "Nb": "4 Se (1 at 2.39 and 3 at 2.40 Å) [NbSe₄ tetrahedron, angles 103 to 113°]", "Se1": "1 Nb at 2.40 Å, 1 Pb at 3.05 Å (Nb–Se–Pb 85°) and 3 Rb (1 at 3.46 and 2 at 3.76 Å)", "Se2": "1 Nb at 2.39 Å, 1 Pb at 3.04 Å and 1 Rb at 3.40 Å", "Se3": "1 Nb at 2.40 Å, 2 Pb at 3.17 and 3.23 Å and 2 Rb at 3.59 and 3.62 Å"}, "shortest_distances_of_other_pairs_Å": {"Pb–Nb": 3.71}, "lowest_mixture_of_other_formulas": [{"formula": "Rb3NbSe4", "space_group": "Pnma", "share_of_atoms": 0.381, "formation_energy_eV_per_atom": -1.34, "structure_is_by_analogy": true}, {"formula": "PbSe", "space_group": "Fm-3m", "share_of_atoms": 0.286, "formation_energy_eV_per_atom": -0.669, "structure_is_from": "the Materials Project"}, {"formula": "NbSe3", "space_group": "P2_1/m", "share_of_atoms": 0.191, "formation_energy_eV_per_atom": -0.801, "structure_is_from": "the Materials Project"}, {"formula": "NbSe2", "space_group": "P6_3/mmc", "share_of_atoms": 0.143, "formation_energy_eV_per_atom": -1.009, "structure_is_from": "the Materials Project"}], "energy_above_that_mixture_meV_per_atom": 41}, "notes_on_the_results": {"notes": ["Through its 6 Se, Pb shares edges with 2 Pb and 2 Nb, and corners with 2 Nb. Through its 4 Se, Nb shares edges with 2 Pb, and corners with 2 Pb. That count leaves out Rb.", "No moments survive from a start with parallel spins.", "The band gap is indirect, from a point near k = (0.5, 0.38, 0) to the zone-boundary point k = (0.5, 0, −0.5). The least direct gap lies at the zone-boundary point k = (0.5, 0, −0.5). Here k is in the reciprocal axes of the conventional cell.", "Spin–orbit coupling narrows the gap in r²SCAN+rVV10 little, if at all. In our tests on such compounds of Pb, Bi or Po, that gap was typically 20 to 30% narrower than HSE06's, which may itself be too wide."], "on_the_method": {"known_error": "On compounds with a large volume per atom in our tests, it missed measured formation enthalpies by 0.06 eV per atom and volumes by 1.7% on average. Its competing phases and elements may have used any of our builds. Put on one zero, their energies agreed within 0.13 meV per atom in nine of ten, but about one magnetic run in fifty ended in another state."}}, "run_times": {"relaxation_and_ground_state": ["The learned potential PET-MAD, first guess at the structure, which DFT may not use (14 atoms): 11 s on 4 vCPUs (Intel Xeon).", "r²SCAN+rVV10 single point, 2 runs (14 atoms): 18 s (18 k-points) and 46 s (24 k-points, spin-polarised) on 4 vCPUs (Intel Xeon).", "r²SCAN+rVV10 single point (14 atoms, 90 k-points): 14 s on 16 vCPUs (Intel Xeon).", "r²SCAN+rVV10 relaxation (14 atoms, 24 k-points, 8 steps): 15 s on 16 vCPUs (Intel Xeon).", "r²SCAN+rVV10 single point with band energies, 2 runs (14 atoms, 24 k-points): 14 s (bands at 46 k-points) and 23 s (bands at 74 k-points) on 16 vCPUs (Intel Xeon).", "r²SCAN+rVV10 single point with band energies, 2 runs (14 atoms, 24 k-points, bands at 10 k-points): 29 s each on 4 vCPUs (Intel Xeon).", "r²SCAN+rVV10+SOC single point with band energies, 2 runs (14 atoms, 18 k-points): 19 s (with a search for the band edges over many further k-points) and 27 s (bands at 14 k-points) on 16 vCPUs (Intel Xeon).", "Together these used 39 vCPU-minutes."]}}